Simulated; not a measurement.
{"formula": "TmCd", "space_group": "Pm-3m", "property": "relaxed structure and ground state", "method": {"name": "r²SCANh", "program": "our DFT code", "in_general": "The crystal is relaxed with density functional theory in our DFT code, a plane-wave PAW code, using r²SCANh, a hybrid of r²SCAN with a tenth of exact exchange, with spin. DFT starts from a learned potential's guess (PET-MAD or PET-OMat) where that lies near the starting structure, and from the starting structure too where the guess goes far. A few collinear magnetic orders are tried wherever a moment survives, and the relaxation keeps the starting symmetry unless such an order lowers it. All this is at 0 K, for perfectly ordered crystals, without zero-point energy, spin–orbit coupling, a Hubbard U or long-range dispersion forces. Here r²SCAN relaxes each crystal first and searches its magnetic orders. r²SCANh then relaxes it again on a coarser k-mesh, and its energy is corrected to the usual mesh by the change that r²SCAN shows between the two. That leaves an error of about 2 meV per atom in an insulator, and up to 20 in a metal. Where both functionals give a crystal no moments and a gap of over 0.15 eV, and r²SCAN shows that the coarser mesh displaces its structure, that is corrected in the same way.", "caveats": ["Holding 4f in the core can leave false steps in formation energy against La and Lu, which keep it in the valence. We haven't measured them in r²SCANh. A frozen 4f shell overstates the lanthanides' contraction. In our r²SCAN tests against measured cells, insulators' volumes were typically 2% too large with Pr or Nd and 1 to 2% too small with Dy to Tm, against 0.5% too large with Y, La or Lu.", "Our PAW files hold the 4f electrons of Tm in the core, as those of a trivalent ion, so its 4f moments and levels are left out unless a method treats that shell by name."]}, "notes": ["Tm is calculated as trivalent, with its 4f electrons held in the core, so their moment and levels are left out. Its PAW file is pslibrary's, regenerated by Quantum ESPRESSO 7.5's atomic code with an added f projector that was set by agreement with VASP.", "Holding 4f in the core can leave false steps in formation energy against La and Lu, which keep it in the valence. We haven't measured them in r²SCANh. A frozen 4f shell overstates the lanthanides' contraction. In our r²SCAN tests against measured cells, insulators' volumes were typically 2% too large with Pr or Nd and 1 to 2% too small with Dy to Tm, against 0.5% too large with Y, La or Lu.", "r²SCANh began from r²SCAN's result, and ran on a coarser k-mesh. Its energy is corrected to the usual mesh by the change that r²SCAN shows between the two, which in a metal leaves it uncertain by 5 to 20 meV per atom."], "structure": {"cell": {"a": 3.668}, "sites": [["Tm", "1a", 0, 0, 0], ["Cd", "1b", 0.5, 0.5, 0.5]], "relaxed_in": "r²SCANh", "starting_structure": "a measured one from the Crystallography Open Database", "before_relaxation": {"space_group": "Pm-3m", "cell": {"a": 3.645}, "sites": [["Tm", "1a", 0, 0, 0], ["Cd", "1b", 0.5, 0.5, 0.5]]}}, "values": {"volume_Å3_per_atom": 24.67, "density_g_per_cm3": 9.47, "formation_energy_eV_per_atom": -0.37, "band_gap_eV": 0.0, "magnetic_order_without_4f_moments": "none"}, "measured": ["Measured at an unlisted temperature: a = 3.645 Å (Dopovidi Akademii Nauk Ukrains'koi RSR, page 1025, 1966; COD 1524774). The relaxed volume is 1.9% larger."], "notes_on_the_results": {"notes": ["Relaxed TmCd: space group Pm-3m, 2 atoms in the primitive cell, 24.67 Å³ per atom, 9.47 g/cm³", "Neighbours: Tm has 8 Cd at 3.18 Å and 6 Tm at 3.67 Å. Cd has 8 Tm at 3.18 Å and 6 Cd at 3.67 Å.", "Formation energy: −0.370 eV per atom, from hcp Tm (space group P6_3/mmc, with weak ferromagnetic 5d moments in r²SCANh) and hcp Cd (space group P6_3/mmc).", "Magnetism: no moments. Tm's 4f moment is left out, since its 4f electrons are held in the core. No lower state with moments came from a search in r²SCAN.", "r²SCAN had relaxed the crystal to 24.67 Å³ per atom.", "Band gap (r²SCANh): none, so it is a metal."]}, "run_times": {"this_calculation": ["The learned potential PET-OMat, first guess at the structure, which DFT may not use (2 atoms): 10 s on 4 vCPUs (Intel Xeon).", "Our DFT code, r²SCAN single point, 10 runs: from 3 s (2 atoms, 1,024 k-points, spin-polarised, light settings) to 8 s (2 atoms, 4,394 k-points) on 4 vCPUs, summing to 51 s.", "Our DFT code, r²SCAN relaxation, 2 runs (2 atoms, 5 steps): 5 s (2,048 k-points) and 10 s (4,394 k-points) on 4 vCPUs.", "Our DFT code, r²SCANh relaxation (2 atoms, 864 k-points, 2 steps): 34 s on 16 vCPUs (AMD EPYC).", "Together these used 14 vCPU-minutes."]}}